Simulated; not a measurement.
{"formula": "Ba3Co2O8", "space_group": "R-3m", "property": "Bader charges", "method": {"name": "r²SCAN+U (U = 2.3 eV on Co), with Bader's analysis of the density", "program": "our DFT code", "known_error": "In our tests on over 100 crystals, our DFT code's and VASP's mean charges of an element differed by 0.01 e in the median, and by about 0.3 e at most, in perchlorates, where our DFT code's match a calculation with all the electrons."}, "notes": ["A Bader charge is not an oxidation state: in a salt it's usually smaller, and in an alloy it also counts how the atoms share the space.", "Our own script averages the atoms' charges, and gives any maximum of the density on a bond between two like atoms of a non-metal or metalloid to those atoms.", "The remaining notes are on the crystal's structure and ground state.", "In a compound of low-spin Fe, Co or Ni without moments, the gap in r²SCAN+U can be too wide as well as too narrow."], "values": {"mean_charges_e": {"Ba": 1.64, "Co": 1.62, "O": -1.02}, "mean_basin_volumes_Å3": {"Ba": 22.7, "Co": 7.9, "O": 14.5}}, "structure": {"cell": {"a": 5.666, "c": 21.543}, "sites": [["Ba", "3a", 0, 0, 0], ["Ba", "6c", 0, 0, 0.2086], ["Co", "6c", 0, 0, 0.4075], ["O", "6c", 0, 0, 0.3301], ["O", "18h", 0.1616, 0.8384, 0.5655]], "relaxed_in": "r²SCAN+U (U = 2.3 eV on Co)", "starting_structure": "a calculated one from the Alexandria database"}, "ground_state": {"method": "r²SCAN+U", "program": "our DFT code", "energy_above_hull_meV_per_atom": 132, "magnetic_order": "none"}, "run_times": {"this_property": ["Our DFT code, r²SCAN+U single point with Bader charges (13 atoms, 196 k-points): 19 s on 4 vCPUs (AMD EPYC)."]}}